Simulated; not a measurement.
{"formula": "Th2N2Te", "space_group": "I4/mmm", "property": "orbital make-up of the electronic states", "method": {"name": "r²SCAN, with Löwdin's projections of the states", "program": "our DFT code", "known_error": "In our tests on 61 crystals, our DFT code and VASP agreed within 0.05 eV on a centre and 1 point on a share nine times in ten, but another choice of orbitals often changes a share by 10 to 60% of itself, and typically moves a centre by 0.1 eV, or by 0.3 for an early metal's d and 0.7 for a metal's p."}, "notes": ["Our DFT code projects the states on free atoms' orbitals, made orthogonal by Löwdin's method, and our own script averages over energy, so counts and shares are approximate.", "A shell's centre is the mean energy of the middle 80% of its filled states, over all its element's atoms, and its marks are the means around their 10% and 90% points. Its count includes its share of the bonds, so a formally empty shell has one too.", "What a shell has below the lowest energy that is counted, as in the 2s bands of N, O and F, is left out, so its count can be short.", "Energies are from the valence-band top, and states are counted down to −12 eV, or −17 for Te 5s. A shell may have gaps between its marks, so its centre is a mean and needn't be a level. Weight in a distant band can pull a mark far out, and the centre too.", "The shares of the highest filled and the lowest empty state are means over any states that are degenerate with them. Those within 0.3 eV can differ, since a flatter band nearby can outweigh that state.", "In reality the 5f states of Th are much changed by spin–orbit coupling and by correlation, which are left out, so their figures are only a rough guide.", "The rest of the states lies in shells that aren't named, such as most elements' outer s, or in no orbital, as between the atoms. Most metals' empty p shells aren't projected on, so their neighbours' counts and shares take in part of that weight.", "The d shell of Th is wide enough to take in part of the neighbours' states, so its weight in the filled states can be too high.", "The f shell of Th is empty in the free atom, so its count is mixed in from other states, and its weight in the filled states depends much on the projection.", "r²SCAN puts the empty f levels of Th too low, so their share of the lowest empty states can be too high.", "These states are calculated without spin–orbit coupling, which would split Te 5p, Th 5f and Th 6d.", "The remaining notes are on the crystal's structure and ground state.", "The gap in r²SCAN is typically 20 to 30% too narrow, by our tests.", "With spin–orbit coupling a gap in r²SCAN is usually too narrow, so it needn't be nearer the real one than the gap without."], "values": {"filled_shells": {"Th 6d": {"electrons_per_atom": 1.9, "centre_eV": -3.08, "lower_mark_eV": -8.8, "upper_mark_eV": -1.6}, "Th 5f": {"electrons_per_atom": 0.7, "centre_eV": -1.72, "lower_mark_eV": -4.7, "upper_mark_eV": -0.7}, "N 2p": {"electrons_per_atom": 3.8, "centre_eV": -2.23, "lower_mark_eV": -3.4, "upper_mark_eV": -0.9}, "Te 5s": {"electrons_per_atom": 1.7, "centre_eV": -10.23, "lower_mark_eV": -10.5, "upper_mark_eV": -9.5}, "Te 5p": {"electrons_per_atom": 4.6, "centre_eV": -1.78, "lower_mark_eV": -3.4, "upper_mark_eV": -0.6}}, "shares_within_0.3_eV_of_the_valence_band_top_percent": {"Te 5p": 65, "N 2p": 20, "Th 5f": 10, "Th 6d": 2, "the rest": 3}, "shares_within_0.3_eV_of_the_conduction_band_bottom_percent": {"Th 6d": 63, "Th 5f": 11, "N 2p": 5, "the rest": 20}, "shares_of_the_highest_filled_state_percent": {"Te 5p": 61, "N 2p": 25, "Th 5f": 10, "Th 6d": 1, "the rest": 3}, "shares_of_the_lowest_empty_state_percent": {"Th 6d": 64, "Th 5f": 28, "Te 5s": 1, "the rest": 8}}, "structure": {"cell": {"a": 4.103, "c": 13.177}, "sites": [["Th", "4e", 0, 0, 0.3364], ["N", "4d", 0, 0.5, 0.25], ["Te", "2a", 0, 0, 0]], "relaxed_in": "r²SCAN", "starting_structure": "a measured one from the Crystallography Open Database"}, "ground_state": {"method": "r²SCAN", "program": "our DFT code", "energy_above_hull_meV_per_atom": 0, "magnetic_order": "none"}, "run_times": {"this_property": ["Our DFT code, r²SCAN single point with density of states (5 atoms, 7×7×7 k-mesh, 14×14×14 k-mesh for the density of states): 22 s on 4 vCPUs (AMD EPYC)."]}}